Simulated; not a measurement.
{"material": "amorphous Al₀.₆Sm₀.₄O₁.₅ on GaN", "family": "amorphous insulators on GaN and silicon carbide", "design": {"channel": "GaN", "host": "Al", "guest": "Sm", "share": 0.4, "nitrogen": 0}, "what": "one cell of amorphous Al₀.₆Sm₀.₄O₁.₅", "formula": "Al26Sm18O66", "method": "Quenched from the melt with the learned potential PET-MAD, which also gave the vibrations, and relaxed with its cell in r²SCAN (our DFT code). The gap with vibrations is from one snapshot, so its difference from the gap at rest is noisy. A gap is at Γ. It passes over one filled level for every 20 anions, and up to as many empty ones that are spread over fewer than ten atoms. The optical permittivity is from r²SCAN in VASP.", "check_against_measurements": {"summary": "Barriers for holes were compared with 18 photoemission values from three groups, mostly of simple oxides on GaN. A change of insulator within one group's values was 0.63 eV off, against 1.03 eV for predicting no change, but among the metal oxides alone it was hardly better than predicting no change. Barriers for electrons failed the same check (1.6 eV off, no better than no change), and oxynitrides, the interface's own dipole and the other properties are unchecked.", "properties": {"barrier for holes": {"bar": "missed, with an error in a change of 0.63 eV, where 0.5 was allowed and predicting no change gives 1.03", "least_change_taken_as_resolved": "0.65 eV"}}, "failed": {"barrier for electrons": "an error in a change of 1.63 eV, against a bar of 0.50 and 1.60 for predicting no change"}}, "known_limit": "Against 12 measured cases on GaN and SiC, ten of this method's conduction edges were within about 0.8 eV, as often high as low. MgO's was about 3 eV too low, and that of an oxide of Al and Ti 1.5 eV too high. So a change in the barrier for electrons between insulators was no better than predicting none. Where our DFT code holds a lanthanide's 4f shell in the core, it uses pslibrary's PAW files with an added f projector. That projector was set by agreement with VASP, so a repeat in VASP isn't wholly independent.", "caveats": ["The learned potential treated Sm as Y. DFT has Sm with its 4f shell in the core, so the edges leave out any 4f levels.", "By our own rule, a cell is partly crystallised if its cations' strongest Bragg peak is over half a perfect crystal's. Glassy ones have 0.15 to 0.4 of it, and some lie between.", "The hybrid's gaps of these glasses can miss those of real films by about 2 eV either way. Silica's is 9.9 eV against a measured 8.9 (Afanas'ev and Stesmans, 2000), and MgO's barriers on GaN are 2.3 eV for holes and 0.1 for electrons, against a measured 1.2 and 2.8 (Supardan and colleagues, 2019)."], "quench_ps": 14.1, "partly_crystallised": false, "density_g_cm3": 4.795, "optical_permittivity_zz": 3.104, "gap_ev": {"r2scan": 4.167, "hse06": 5.19, "dielectric_dependent_pbe0": 6.605, "dielectric_dependent_pbe0_with_vibrations": 6.385}, "cations": {"Al": {"anions_around": 4.231, "median_bond_angstrom": 1.781}, "Sm": {"anions_around": 6.889, "median_bond_angstrom": 2.381}}, "largest_force_left_ev_angstrom": 0.026, "structure_from_learned_potential": {"lattice_angstrom": [[11.419, 0.0, 0.0], [0.0, 11.419, 0.0], [0.0, 0.0, 11.419]], "sites_fractional": [["O", 0.2326, 0.6804, 0.4369], ["O", 0.0191, 0.355, 0.985], ["O", 0.5415, 0.4317, 0.0397], ["Sm", 0.2142, 0.9435, 0.226], ["O", 0.3095, 0.9041, 0.052], ["Al", 0.9346, 0.258, 0.3384], ["O", 0.9234, 0.5464, 0.0836], ["O", 0.5362, 0.0742, 0.7255], ["O", 0.4243, 0.5265, 0.5061], ["Sm", 0.3822, 0.7426, 0.1359], ["O", 0.9495, 0.9497, 0.7708], ["Al", 0.2744, 0.5562, 0.5174], ["O", 0.3052, 0.1105, 0.1614], ["O", 0.8237, 0.8023, 0.5628], ["Al", 0.0431, 0.4238, 0.1306], ["O", 0.218, 0.9343, 0.4216], ["Al", 0.705, 0.1369, 0.1143], ["Al", 0.7008, 0.7332, 0.0829], ["Al", 0.7494, 0.2385, 0.5331], ["Al", 0.0193, 0.2013, 0.9693], ["Al", 0.213, 0.6016, 0.9014], ["O", 0.4154, 0.8898, 0.2641], ["O", 0.4736, 0.8377, 0.7962], ["Al", 0.9542, 0.7299, 0.5095], ["O", 0.6071, 0.2784, 0.8213], ["O", 0.8721, 0.48, 0.7282], ["O", 0.404, 0.0497, 0.5128], ["O", 0.8374, 0.0646, 0.1132], ["O", 0.2505, 0.4627, 0.392], ["O", 0.8315, 0.8105, 0.0526], ["O", 0.2238, 0.9355, 0.8003], ["Al", 0.9747, 0.046, 0.1766], ["O", 0.3649, 0.5687, 0.2358], ["O", 0.6764, 0.6186, 0.6316], ["O", 0.56, 0.8017, 0.0618], ["O", 0.593, 0.8709, 0.5835], ["Al", 0.1206, 0.3721, 0.8571], ["Sm", 0.8251, 0.9738, 0.9404], ["Sm", 0.8087, 0.305, 0.7802], ["O", 0.0672, 0.0858, 0.0545], ["Sm", 0.4533, 0.8695, 0.4472], ["O", 0.7874, 0.2484, 0.3869], ["O", 0.7001, 0.6326, 0.2044], ["O", 0.1617, 0.1251, 0.589], ["O", 0.6534, 0.0803, 0.9738], ["Sm", 0.5964, 0.2592, 0.3126], ["O", 0.5983, 0.091, 0.2165], ["Al", 0.4793, 0.1543, 0.5958], ["Sm", 0.2475, 0.059, 0.9509], ["O", 0.5709, 0.4619, 0.3366], ["O", 0.529, 0.502, 0.803], ["O", 0.7035, 0.2818, 0.1537], ["O", 0.8441, 0.1749, 0.6349], ["Sm", 0.4763, 0.001, 0.1054], ["Al", 0.8429, 0.8494, 0.7122], ["O", 0.0743, 0.5347, 0.8212], ["Sm", 0.0194, 0.1243, 0.7094], ["Al", 0.6019, 0.411, 0.9035], ["Al", 0.6551, 0.5931, 0.3472], ["O", 0.0097, 0.3413, 0.4484], ["O", 0.0523, 0.3352, 0.7118], ["O", 0.598, 0.7206, 0.4138], ["Al", 0.0289, 0.4929, 0.6771], ["Sm", 0.5227, 0.6714, 0.8897], ["O", 0.4051, 0.3265, 0.2612], ["Sm", 0.0127, 0.7237, 0.1507], ["O", 0.2583, 0.6983, 0.7856], ["O", 0.9522, 0.5789, 0.5619], ["O", 0.3574, 0.6227, 0.9875], ["Al", 0.219, 0.6063, 0.2936], ["Al", 0.6746, 0.7452, 0.5456], ["O", 0.7207, 0.3784, 0.6025], ["O", 0.103, 0.6996, 0.9708], ["Al", 0.2715, 0.2402, 0.2404], ["O", 0.0025, 0.1323, 0.2948], ["O", 0.0307, 0.9071, 0.1934], ["O", 0.9016, 0.7304, 0.7848], ["Al", 0.7931, 0.523, 0.5929], ["Al", 0.4116, 0.4634, 0.3477], ["Sm", 0.0822, 0.7955, 0.8013], ["Al", 0.5791, 0.9246, 0.7242], ["Al", 0.327, 0.8313, 0.7474], ["Al", 0.1979, 0.8117, 0.5115], ["O", 0.7763, 0.5443, 0.4303], ["O", 0.1747, 0.4972, 0.6112], ["O", 0.7568, 0.4172, 0.928], ["Sm", 0.3571, 0.4382, 0.0768], ["Al", 0.2539, 0.0733, 0.4796], ["O", 0.5998, 0.2012, 0.5111], ["O", 0.0691, 0.796, 0.5902], ["Sm", 0.9579, 0.5122, 0.3683], ["O", 0.2064, 0.7435, 0.2161], ["O", 0.0954, 0.5442, 0.2241], ["O", 0.3988, 0.2837, 0.6156], ["O", 0.6946, 0.6328, 0.964], ["Al", 0.5523, 0.1425, 0.8677], ["Sm", 0.8818, 0.5826, 0.8979], ["O", 0.9291, 0.3703, 0.227], ["O", 0.9735, 0.7058, 0.3609], ["O", 0.2423, 0.1928, 0.3839], ["Sm", 0.1803, 0.3132, 0.5306], ["O", 0.9003, 0.162, 0.881], ["O", 0.3284, 0.8219, 0.5934], ["Sm", 0.5293, 0.4264, 0.6302], ["Sm", 0.7475, 0.4587, 0.1161], ["O", 0.426, 0.1188, 0.9465], ["O", 0.1877, 0.3406, 0.1538], ["O", 0.1393, 0.2051, 0.8672], ["O", 0.7178, 0.9035, 0.7859], ["O", 0.2432, 0.4433, 0.9199]]}, "structure_after_r2scan": {"lattice_angstrom": [[11.306, 0.201, -0.022], [0.201, 11.594, 0.034], [-0.022, 0.034, 11.797]], "sites_fractional": [["O", 0.2659, 0.6995, 0.4425], ["O", 0.019, 0.3631, 0.9786], ["O", 0.5329, 0.417, 0.0334], ["Sm", 0.2066, 0.956, 0.2337], ["O", 0.3035, 0.9035, 0.0618], ["Al", 0.9461, 0.2487, 0.339], ["O", 0.9139, 0.5378, 0.0874], ["O", 0.5365, 0.0752, 0.7226], ["O", 0.4081, 0.4944, 0.4861], ["Sm", 0.3842, 0.7424, 0.1494], ["O", 0.9422, 0.9412, 0.7607], ["Al", 0.2662, 0.5628, 0.509], ["O", 0.3133, 0.1155, 0.1649], ["O", 0.8201, 0.7917, 0.5636], ["Al", 0.0395, 0.424, 0.1274], ["O", 0.2186, 0.9386, 0.4296], ["Al", 0.7048, 0.1432, 0.1035], ["Al", 0.6945, 0.7341, 0.081], ["Al", 0.7626, 0.2358, 0.5326], ["Al", 0.0207, 0.2102, 0.9665], ["Al", 0.2154, 0.6038, 0.9072], ["O", 0.4169, 0.8941, 0.2678], ["O", 0.4647, 0.8537, 0.8017], ["Al", 0.9547, 0.7211, 0.5079], ["O", 0.5982, 0.2808, 0.8129], ["O", 0.8765, 0.4788, 0.7263], ["O", 0.4145, 0.0495, 0.5087], ["O", 0.8371, 0.0672, 0.1016], ["O", 0.1871, 0.4991, 0.3984], ["O", 0.8248, 0.8042, 0.0455], ["O", 0.2029, 0.9397, 0.8031], ["Al", 0.9726, 0.0531, 0.1665], ["O", 0.3572, 0.5658, 0.2483], ["O", 0.674, 0.6074, 0.6272], ["O", 0.5559, 0.8086, 0.0593], ["O", 0.5854, 0.8565, 0.5916], ["Al", 0.1261, 0.3738, 0.8562], ["Sm", 0.8243, 0.9687, 0.934], ["Sm", 0.8118, 0.304, 0.7773], ["O", 0.0695, 0.1031, 0.0585], ["Sm", 0.4424, 0.8573, 0.4505], ["O", 0.798, 0.2373, 0.3893], ["O", 0.6967, 0.6461, 0.207], ["O", 0.1768, 0.1274, 0.5915], ["O", 0.6559, 0.0923, 0.9655], ["Sm", 0.6057, 0.2469, 0.3162], ["O", 0.6086, 0.0913, 0.2084], ["Al", 0.4861, 0.1504, 0.5931], ["Sm", 0.2454, 0.0569, 0.9542], ["O", 0.5871, 0.4679, 0.3187], ["O", 0.5233, 0.5041, 0.8021], ["O", 0.7091, 0.2799, 0.1565], ["O", 0.8561, 0.1719, 0.6344], ["Sm", 0.4798, 0.9999, 0.1054], ["Al", 0.8335, 0.8461, 0.7073], ["O", 0.0775, 0.5507, 0.8166], ["Sm", 0.0332, 0.1092, 0.7138], ["Al", 0.5923, 0.4078, 0.8994], ["Al", 0.666, 0.5978, 0.3458], ["O", 0.0141, 0.3247, 0.4515], ["O", 0.069, 0.3458, 0.7133], ["O", 0.5962, 0.7129, 0.4196], ["Al", 0.038, 0.4994, 0.6801], ["Sm", 0.5037, 0.6758, 0.8889], ["O", 0.4032, 0.3301, 0.2738], ["Sm", 0.0055, 0.725, 0.1443], ["O", 0.2758, 0.7045, 0.8042], ["O", 0.9569, 0.5746, 0.5642], ["O", 0.3505, 0.6203, 0.0008], ["Al", 0.2073, 0.6144, 0.2953], ["Al", 0.6714, 0.7351, 0.5491], ["O", 0.731, 0.3762, 0.5944], ["O", 0.0994, 0.6976, 0.9718], ["Al", 0.2737, 0.2392, 0.2449], ["O", 0.0088, 0.1208, 0.2899], ["O", 0.0252, 0.9126, 0.1726], ["O", 0.8857, 0.7292, 0.7863], ["Al", 0.7993, 0.5184, 0.5892], ["Al", 0.4321, 0.4656, 0.339], ["Sm", 0.0747, 0.7813, 0.7959], ["Al", 0.5709, 0.9243, 0.7219], ["Al", 0.3181, 0.8427, 0.7556], ["Al", 0.1965, 0.8171, 0.5166], ["O", 0.7853, 0.5482, 0.4312], ["O", 0.1891, 0.5092, 0.621], ["O", 0.7476, 0.4148, 0.9249], ["Sm", 0.3457, 0.4371, 0.0844], ["Al", 0.2614, 0.0747, 0.4802], ["O", 0.6101, 0.201, 0.5187], ["O", 0.0665, 0.7884, 0.5861], ["Sm", 0.9788, 0.5013, 0.3669], ["O", 0.201, 0.7507, 0.2263], ["O", 0.1039, 0.5473, 0.2001], ["O", 0.3997, 0.2763, 0.6155], ["O", 0.6805, 0.6271, 0.9752], ["Al", 0.549, 0.1449, 0.8602], ["Sm", 0.8746, 0.5766, 0.8996], ["O", 0.9432, 0.3609, 0.2309], ["O", 0.9908, 0.7005, 0.3661], ["O", 0.2453, 0.19, 0.3833], ["Sm", 0.193, 0.3172, 0.5407], ["O", 0.9095, 0.1597, 0.878], ["O", 0.3151, 0.8378, 0.6093], ["Sm", 0.5301, 0.4195, 0.6321], ["Sm", 0.7285, 0.4627, 0.1159], ["O", 0.4259, 0.117, 0.94], ["O", 0.1855, 0.3343, 0.1564], ["O", 0.1425, 0.2123, 0.8695], ["O", 0.7107, 0.9044, 0.7818], ["O", 0.2427, 0.447, 0.9196]]}, "run_times": ["r²SCAN and HSE06 on the channel's crystal in our DFT code (4 atoms): 11 s on 16 vCPUs (Intel Xeon).", "melt, quench and vibrations of the glass with PET-MAD, 6 runs (110 atoms): 822 to 924 s each on 4 vCPUs (Intel Xeon).", "r²SCAN relaxation of the glass in our DFT code, 6 runs (110 atoms): 108 to 467 s each on 16 vCPUs (AMD EPYC, Intel Xeon).", "levels of the glass in our DFT code, once with HSE06 and twice with dielectric-dependent PBE0, 6 runs (110 atoms): 284 to 416 s each on 16 vCPUs (Intel Xeon).", "melt and quench of the insulator on the channel with PET-MAD, 10 runs (297 atoms): 1,193 to 1,898 s each on 16 vCPUs (AMD EPYC).", "r²SCAN relaxation of the stack in our DFT code, 10 runs (387 atoms): 485 to 856 s each on 16 vCPUs (AMD EPYC, Intel Xeon)."]}